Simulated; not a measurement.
{"formula": "Ti3Rh2IrGa3", "space_group": "P-62m", "property": "electric field gradients and quadrupole couplings", "method": {"name": "r²SCAN", "program": "dft", "known_error": "These runs use's own PAW data, which differ from the ground state's."}, "notes": ["The gradients are for atoms at rest. Vzz is the tensor's principal value of largest size. A coupling is the size of eQVzz/h, for the isotope's tabulated quadrupole moment Q (Stone, IAEA, INDC(NDS)-0833, 2021).", "Spin–orbit coupling is left out, which can move the gradients at and beside Ir. In our tests it moved some heavy elements' by next to nothing, and Bi's in Bi₂Se₃ by over half."], "caution": "Some of these results are doubtful; see the notes after them.", "values": {"sites": {"Ti": {"Vzz_1e21_V_per_m2": 1.12, "asymmetry": 0.85, "isotope": "49Ti", "quadrupole_coupling_size_MHz": 6.72, "highest_NQR_line_MHz": 1.33}, "Rh": {"Vzz_1e21_V_per_m2": 9.92, "asymmetry": 0.0}, "Ir": {"Vzz_1e21_V_per_m2": 33.7, "asymmetry": 0.0, "Vzz_axis": "along c", "isotope": "191Ir", "quadrupole_coupling_size_MHz": 664, "highest_NQR_line_MHz": 332}, "Ga": {"Vzz_1e21_V_per_m2": 8.07, "asymmetry": 0.12, "isotope": "69Ga", "quadrupole_coupling_size_MHz": 33.4, "highest_NQR_line_MHz": 16.7}}}, "structure": {"cell": {"a": 7.209, "c": 2.978}, "sites": [["Ti", "3f", 0.3777, 0, 0], ["Rh", "2d", "1/3", "2/3", 0.5], ["Ir", "1a", 0, 0, 0], ["Ga", "3g", 0.7084, 0, 0.5]], "relaxed_in": "r²SCAN", "starting_structure": "a calculated one from the Open Quantum Materials Database"}, "ground_state": {"method": "r²SCAN", "program": "dft", "energy_above_hull_meV_per_atom": 44, "magnetic_order": "none"}, "notes_on_the_results": {"notes": ["By Löwdin's projections in the DFT code, Ir's d orbitals hold 8.01 electrons, and dxy + dx²−y² − (dxz + dyz)/2 − dz² is +0.14, with z along the axis of Vzz. These counts move charge from anions to cations, so they compare only between sites with like neighbours, and to about 0.03 electron. A positive imbalance makes Vzz more positive, but uneven p orbitals, which aren't counted, often outweigh it.", "The gradient at Ir is less sure than the known error says.", "At Ti, Rh and Ga, a coarser mesh of k-points may change the gradient by up to a quarter, or by 0.04 × 10²¹ V/m² where it is small.", "Where the asymmetry is near 1, Vzz's sign and axis say little."]}, "run_times": {"this_property": ["r²SCAN single point with electric field gradients (9 atoms, 3,888 k-points): 2.5 min on 4 vCPUs (Intel Xeon).", "r²SCAN single point with electric field gradients on a coarser k-mesh as a check (9 atoms, 1,701 k-points): 65 s on 4 vCPUs (Intel Xeon).", "r²SCAN single point (9 atoms, 833 k-points): 40 s on 4 vCPUs (Intel Xeon).", "Together these used 17 vCPU-minutes."]}}